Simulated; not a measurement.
{"formula": "Bi2SeSI2", "space_group": "Pm", "property": "refractive index and optical absorption", "method": {"name": "r²SCAN+rVV10 by independent particles, moved to HSE06's gap, without excitons, local fields, phonons or spin–orbit coupling", "program": "dft", "known_error": "In our test on PbTe, whose gap spin–orbit coupling nearly closes, this method falsely made it a solar cell of 28% efficiency."}, "notes": ["Local fields would lower the index and the absorption most for light polarised perpendicular to its layers. In our tests on four layered semiconductors, that index less the one within the layers was 0.2 to 0.6 too high, so a large birefringence may be half the real one, and a small one many times too small or of the wrong sign. If p, d or f levels of Bi and I form a band edge, spin–orbit coupling mixes them, which can shrink the spread between polarisations.", "The onsets share the error of HSE06's gap. In our tests on 56 compounds of Tl, Pb or Bi, HSE06 without spin–orbit coupling missed the measured gap by 0.5 eV on average, and was usually too wide.", "Coordinates of k are in the reciprocal axes of the conventional cell.", "The remaining notes are on the crystal's structure and ground state.", "Without spin–orbit coupling, the gap in r²SCAN+rVV10 of a compound of Pb, Bi or Po can be far wider than the real one, as it is in PbTe and Bi₂Te₃.", "With spin–orbit coupling a gap in r²SCAN+rVV10 is usually too narrow, so it needn't be nearer the real one than the gap without."], "caution": "Some of these results are doubtful; see the notes after them.", "structure": {"cell": {"a": 6.788, "b": 4.186, "c": 7.468, "beta": 92.93}, "sites": [["Bi", "1a", 0, 0, 0], ["Bi", "1b", 0.0352, 0.5, 0.4392], ["Se", "1a", 0.2659, 0, 0.2984], ["S", "1b", 0.7983, 0.5, 0.1418], ["I", "1a", 0.7343, 0, 0.6118], ["I", "1b", 0.2989, 0.5, 0.8273]], "relaxed_in": "r²SCAN+rVV10", "starting_structure": "a calculated one from the Open Quantum Materials Database"}, "values": {"refractive_index_at_long_wavelengths": 2.91, "electronic_permittivity": 8.46, "refractive_index_at_589_nm": 3.35, "refractive_index_at_589_nm_by_polarisation": {"at 15° from a": 3.11, "at 12° from c": 3.41, "along b": 3.51}, "birefringence_at_long_wavelengths": 0.243, "birefringence_at_589_nm": 0.397, "abbe_number": null, "onset_of_direct_absorption_at_1_per_μm_eV": 2.37, "onset_above_band_gap_eV": 0.38, "onset_of_direct_absorption_at_10_per_μm_eV": 2.79, "direct_absorption_at_589_nm_per_μm": 0, "efficiency_of_an_ideal_solar_cell_0.5_μm_thick_by_direct_absorption_percent": 12.9}, "ground_state": {"method": "r²SCAN+rVV10", "program": "dft", "energy_above_hull_meV_per_atom": 22, "magnetic_order": "none"}, "notes_on_the_results": {"notes": ["Spin–orbit coupling takes much of HSE06's least direct gap, so this spectrum, which lacks it, may be far from the real one.", "Every transition is moved up by 0.33 eV, which makes the least direct gap 2.24 eV, as in HSE06. The band gap in HSE06 is 1.99 eV, and without phonons nothing is absorbed between the two.", "The transition across r²SCAN+rVV10's least direct gap, at the zone-boundary point k = (0.5, 0, 0), is allowed: its Kane energy 2|p|²/m is 1.09 eV, as a mean over polarisations.", "Some polarisation reaches 1 per μm at 2.26 eV, and at 2.53 eV all of them do, a spread of 0.27 eV. The first polarisation lies at 38° from a and the last at 46° from c, 85° apart.", "Up to 9 eV, the mean ε₂, smoothed by 0.1 eV, has a peak of 18 at 3.8 eV.", "The mean index rises by 0.5575 from 656 to 486 nm, for an Abbe number of 4.2, which doesn't count, since the crystal absorbs at or near those wavelengths.", "Sunlight (AM1.5G) offers 14.8 mA/cm² above the band gap of 1.99 eV, of which a film 500 nm thick on a mirror, with no reflection at its front, absorbs 8.3 by direct transitions. With only the radiative loss of a perfect absorber with that gap, a film's efficiency would be 12.9%.", "Spin–orbit coupling, which is left out, narrows the least direct gap by 0.95 eV, and may move the onsets by as much. The absorption at 589 nm could then be much stronger. A solar cell's efficiency could be far from this one."]}, "run_times": {"this_property": ["HSE06 single point with band energies (6 atoms, 48 k-points, bands at 4 k-points): 19 s on 16 vCPUs (AMD EPYC).", "r²SCAN+rVV10 single point with independent-particle optics (6 atoms, 80 k-points, 20-point k-mesh for the optics, 80 bands, k·p interpolation between the k-points): 46 s on 4 vCPUs (AMD EPYC).", "r²SCAN+rVV10 single point with independent-particle optics (6 atoms, 80 k-points, 1 k-point for the optics, 13 empty bands): 30 s on 4 vCPUs (AMD EPYC).", "Together these used 10 vCPU-minutes."]}}